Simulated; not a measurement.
{"material": "amorphous Nb₀.₈Si₀.₂O₂.₄ on GaP", "family": "amorphous insulators on silicon, germanium and other cubic channels", "design": {"channel": "GaP", "host": "Nb", "guest": "Si", "share": 0.2, "nitrogen": 0}, "what": "one periodic stack of amorphous Nb₀.₈Si₀.₂O₂.₄ and GaP(001), with two interfaces", "formula": "Ga48Nb28O96P40Si7", "method": "A stack is periodic, with two abrupt interfaces on GaP(001), and has no native oxide, interlayer, hydrogen or fixed charge. Both of the channel's faces end in Ga. The insulator has just enough extra anions to take the electrons of the faces' cut bonds. The insulator was melted and quenched between the faces by the learned potential PET-MAD, with every mass set to 25 u, under restraints that keep the channel whole, its back bonds free of anions, the anions apart and the film unpolarised. Then r²SCAN relaxed it for up to about eight steps at one k-point, with the channel's inner planes held, and lined up the two sides by the potentials at their atoms. The insulator's edges are medians over 6 cells of the glass alone, which PET-MAD quenched and r²SCAN relaxed. They are from PBE0 with 1/ε∞ of exact exchange, in one snapshot of PET-MAD's zero-point and 300 K vibrations. The channel's edges are HSE06's at r²SCAN's lattice, with the valence edge raised as spin–orbit coupling raises r²SCAN's. The code is our DFT code, but for the channel's lattice and spin–orbit shift and the glass's ε∞, which are VASP's.", "check_against_measurements": {"summary": "This method failed its check, against internal photoemission from one group on 12 channels and photoemission from seven groups on silicon. Between channels, a change in the insulator's conduction edge over the channel's valence edge was 0.68 eV off (root mean square), where 0.5 was allowed and predicting no change gives 0.70. A change of insulator was 0.69 eV off for electrons, against 0.64, and 0.87 for holes, against 0.92. Without silica, both were about twice as far off as predicting no change. Against internal photoemission, the conduction edges of insulators other than silica lay 0.5 eV too low on silicon, on average, and 0.5 eV too high on germanium. Barriers for holes were 0.7 eV too high on average, and Al₂O₃'s and HfO₂'s on silicon 0.9 to 2.3 eV too high. Nine of the alloy channels weren't compared, SiGe among them. The channel's gap, which the barrier for electrons subtracts, is unchecked, as are the density, the permittivity and the bonds.", "properties": {}}, "caveats": ["The potential feels no long-range field, and it sets where the ions near the interface end up, and so the interface's dipole. Melting eight pairs again in r²SCAN moved their mean barriers by up to 0.7 eV, and the standard errors leave that out.", "A stack has a gap if r²SCAN gives it over 0.3 eV at its one k-point. The others are averaged in, and the mean is unsound if they are the majority.", "By our own rule, a cell is partly crystallised if its cations' strongest Bragg peak is over half a perfect crystal's. Glassy ones have 0.15 to 0.4 of it, and some lie between.", "The hybrid's gaps of these glasses can miss those of real films by about 2 eV either way. Silica's is 9.9 eV against a measured 8.9 (Afanas'ev and Stesmans, 2000)."], "this_stack": {"electron_barrier_ev": -0.583, "hole_barrier_ev": 4.041, "r2scan_gap_at_one_k_point_ev": 0.884}, "mean_of_all_stacks": {"electron_barrier_ev": 0.018, "hole_barrier_ev": 3.44, "percent_with_a_gap": 90.0}, "partly_crystallised": false, "strongest_bragg_peak_of_the_cations": 0.257, "mean_atom_of_the_channel_faces": {"bonds_to_insulator_anions": 1.938, "bonds_to_insulator_cations": 0.0, "bonds_along_the_face": 0.0, "share_with_under_four_bonds": 0.125}, "largest_force_left_ev_angstrom": 0.095, "quench_ps": 14.1, "structure_from_learned_potential": {"lattice_angstrom": [[10.9, 0.0, 0.0], [0.0, 10.9, 0.0], [0.0, 0.0, 35.17]], "sites_fractional": [["Ga", 0.9748, 0.9695, 0.3926], ["Ga", 0.2556, 0.2413, 0.3812], ["Ga", 0.9947, 0.4974, 0.379], ["Ga", 0.2903, 0.7888, 0.3875], ["Ga", 0.5356, 0.0033, 0.3972], ["Ga", 0.732, 0.229, 0.3798], ["Ga", 0.5573, 0.538, 0.3912], ["Ga", 0.7604, 0.7628, 0.3859], ["P", 0.1314, 0.3747, 0.3473], ["P", 0.3913, 0.1242, 0.3493], ["P", 0.1277, 0.8773, 0.3521], ["P", 0.389, 0.6284, 0.3537], ["P", 0.6271, 0.3834, 0.3477], ["P", 0.8819, 0.1147, 0.3489], ["P", 0.6279, 0.8814, 0.3487], ["P", 0.8777, 0.6302, 0.3455], ["Ga", 0.998, 0.245, 0.3096], ["Ga", 0.2522, 0.0042, 0.3117], ["Ga", 0.0087, 0.7555, 0.31], ["Ga", 0.2614, 0.5097, 0.3109], ["Ga", 0.5012, 0.257, 0.3099], ["Ga", 0.7514, 0.9999, 0.3098], ["Ga", 0.5036, 0.7538, 0.3113], ["Ga", 0.7518, 0.5006, 0.3087], ["P", 0.125, 0.125, 0.2712], ["P", 0.375, 0.375, 0.2712], ["P", 0.125, 0.625, 0.2712], ["P", 0.375, 0.875, 0.2712], ["P", 0.625, 0.125, 0.2712], ["P", 0.875, 0.375, 0.2712], ["P", 0.625, 0.625, 0.2712], ["P", 0.875, 0.875, 0.2712], ["Ga", 0.0, 0.0, 0.2324], ["Ga", 0.25, 0.25, 0.2324], ["Ga", 0.0, 0.5, 0.2324], ["Ga", 0.25, 0.75, 0.2324], ["Ga", 0.5, 0.0, 0.2324], ["Ga", 0.75, 0.25, 0.2324], ["Ga", 0.5, 0.5, 0.2324], ["Ga", 0.75, 0.75, 0.2324], ["P", 0.125, 0.375, 0.1937], ["P", 0.375, 0.125, 0.1937], ["P", 0.125, 0.875, 0.1937], ["P", 0.375, 0.625, 0.1937], ["P", 0.625, 0.375, 0.1937], ["P", 0.875, 0.125, 0.1937], ["P", 0.625, 0.875, 0.1937], ["P", 0.875, 0.625, 0.1937], ["Ga", 0.0, 0.25, 0.155], ["Ga", 0.25, 0.0, 0.155], ["Ga", 0.0, 0.75, 0.155], ["Ga", 0.25, 0.5, 0.155], ["Ga", 0.5, 0.25, 0.155], ["Ga", 0.75, 0.0, 0.155], ["Ga", 0.5, 0.75, 0.155], ["Ga", 0.75, 0.5, 0.155], ["P", 0.125, 0.125, 0.1162], ["P", 0.375, 0.375, 0.1162], ["P", 0.125, 0.625, 0.1162], ["P", 0.375, 0.875, 0.1162], ["P", 0.625, 0.125, 0.1162], ["P", 0.875, 0.375, 0.1162], ["P", 0.625, 0.625, 0.1162], ["P", 0.875, 0.875, 0.1162], ["Ga", 0.0041, 0.9965, 0.0794], ["Ga", 0.2486, 0.2474, 0.0737], ["Ga", 0.003, 0.4951, 0.0758], ["Ga", 0.2514, 0.748, 0.0777], ["Ga", 0.4938, 0.0061, 0.0766], ["Ga", 0.7494, 0.2504, 0.0762], ["Ga", 0.5039, 0.4935, 0.0763], ["Ga", 0.7539, 0.7449, 0.0787], ["P", 0.1236, 0.3773, 0.0333], ["P", 0.364, 0.1116, 0.0331], ["P", 0.1187, 0.8658, 0.0401], ["P", 0.3762, 0.6237, 0.0405], ["P", 0.6181, 0.3615, 0.0344], ["P", 0.886, 0.1245, 0.0427], ["P", 0.6258, 0.8743, 0.044], ["P", 0.8678, 0.6118, 0.0382], ["Ga", 0.0164, 0.2229, 0.9972], ["Ga", 0.2092, 0.9932, 0.9942], ["Ga", 0.9762, 0.7553, 0.0038], ["Ga", 0.2715, 0.4952, 0.9974], ["Ga", 0.4589, 0.2622, 0.9942], ["Ga", 0.7649, 0.9854, 0.0101], ["Ga", 0.5239, 0.732, 0.0069], ["Ga", 0.7206, 0.5112, 0.9978], ["O", 0.5694, 0.017, 0.6165], ["O", 0.2362, 0.559, 0.8153], ["O", 0.668, 0.9731, 0.775], ["O", 0.369, 0.9354, 0.4017], ["O", 0.2084, 0.3581, 0.8515], ["Si", 0.8196, 0.1354, 0.9433], ["O", 0.831, 0.7993, 0.7961], ["O", 0.5107, 0.6233, 0.8294], ["O", 0.0182, 0.5066, 0.4309], ["O", 0.3936, 0.1892, 0.8676], ["Nb", 0.2561, 0.2292, 0.5672], ["O", 0.2099, 0.7848, 0.6883], ["O", 0.5223, 0.3944, 0.8218], ["O", 0.9122, 0.3847, 0.8737], ["O", 0.2219, 0.6111, 0.9607], ["O", 0.427, 0.0135, 0.7363], ["O", 0.8701, 0.858, 0.4103], ["O", 0.3383, 0.2765, 0.7036], ["O", 0.569, 0.2296, 0.5749], ["Nb", 0.3774, 0.8917, 0.4611], ["O", 0.7241, 0.8204, 0.9203], ["O", 0.6345, 0.4434, 0.6579], ["Nb", 0.7218, 0.974, 0.8275], ["Nb", 0.5281, 0.3471, 0.6856], ["O", 0.8573, 0.0763, 0.8053], ["O", 0.2766, 0.2144, 0.7824], ["O", 0.004, 0.4038, 0.8008], ["O", 0.1138, 0.3021, 0.687], ["Nb", 0.585, 0.8901, 0.6545], ["Nb", 0.5298, 0.514, 0.8715], ["O", 0.1573, 0.1699, 0.528], ["O", 0.7786, 0.8681, 0.6418], ["O", 0.3644, 0.1128, 0.5879], ["O", 0.6256, 0.6244, 0.4921], ["O", 0.1183, 0.8206, 0.8184], ["Si", 0.2322, 0.5036, 0.8603], ["O", 0.0009, 0.7258, 0.9519], ["O", 0.2133, 0.3269, 0.6121], ["O", 0.0357, 0.8167, 0.8911], ["O", 0.5613, 0.6434, 0.9035], ["O", 0.2317, 0.8952, 0.7594], ["Nb", 0.9513, 0.2142, 0.8012], ["O", 0.5409, 0.4615, 0.4373], ["O", 0.3584, 0.3267, 0.5429], ["O", 0.7354, 0.1997, 0.9094], ["O", 0.3641, 0.4981, 0.8811], ["O", 0.4949, 0.1877, 0.9471], ["Si", 0.6262, 0.4857, 0.4733], ["Nb", 0.1789, 0.7312, 0.9273], ["O", 0.9016, 0.0258, 0.9248], ["O", 0.9031, 0.2491, 0.9573], ["O", 0.5837, 0.3852, 0.5054], ["O", 0.1012, 0.6354, 0.7354], ["O", 0.6459, 0.0982, 0.8506], ["Si", 0.2446, 0.887, 0.8057], ["O", 0.1485, 0.5976, 0.8835], ["O", 0.7812, 0.6938, 0.7162], ["O", 0.0459, 0.0463, 0.4371], ["Nb", 0.2888, 0.9264, 0.7098], ["O", 0.9801, 0.6212, 0.8045], ["O", 0.4748, 0.4793, 0.6017], ["Si", 0.5061, 0.7596, 0.8133], ["Nb", 0.2519, 0.194, 0.8337], ["O", 0.6132, 0.1982, 0.7033], ["Nb", 0.2407, 0.394, 0.6621], ["O", 0.7741, 0.4533, 0.4705], ["O", 0.3723, 0.388, 0.9756], ["O", 0.3943, 0.4632, 0.6719], ["O", 0.6253, 0.6324, 0.9824], ["Nb", 0.5332, 0.1565, 0.8984], ["O", 0.5709, 0.4127, 0.7363], ["O", 0.7168, 0.4882, 0.8616], ["O", 0.8508, 0.8985, 0.8592], ["Nb", 0.8177, 0.7204, 0.6613], ["O", 0.6106, 0.7115, 0.6548], ["Nb", 0.7641, 0.3775, 0.9048], ["Nb", 0.6175, 0.5679, 0.6155], ["O", 0.2005, 0.0653, 0.702], ["O", 0.0045, 0.2674, 0.4767], ["O", 0.7942, 0.3208, 0.8058], ["O", 0.4212, 0.8151, 0.5098], ["O", 0.9891, 0.7133, 0.6716], ["O", 0.0732, 0.1714, 0.8357], ["O", 0.644, 0.9515, 0.6989], ["Nb", 0.9162, 0.3862, 0.4505], ["O", 0.1223, 0.1178, 0.9758], ["O", 0.7162, 0.0805, 0.9707], ["O", 0.8851, 0.6397, 0.865], ["O", 0.7724, 0.4639, 0.948], ["O", 0.209, 0.8721, 0.9553], ["O", 0.2608, 0.0157, 0.8275], ["Nb", 0.1948, 0.2311, 0.7301], ["O", 0.1808, 0.4043, 0.75], ["O", 0.5812, 0.3568, 0.897], ["O", 0.4768, 0.8268, 0.965], ["O", 0.2699, 0.023, 0.476], ["Nb", 0.5343, 0.3903, 0.5563], ["O", 0.6691, 0.6464, 0.4082], ["Nb", 0.7368, 0.6983, 0.7667], ["O", 0.8666, 0.8744, 0.9838], ["Nb", 0.117, 0.5288, 0.7786], ["O", 0.3677, 0.8063, 0.8108], ["O", 0.2224, 0.2347, 0.4322], ["O", 0.7456, 0.5399, 0.7878], ["Nb", 0.5838, 0.0696, 0.7387], ["O", 0.4203, 0.8971, 0.6708], ["O", 0.1617, 0.5472, 0.6669], ["Nb", 0.9669, 0.7737, 0.8422], ["Si", 0.117, 0.6696, 0.6906], ["O", 0.7986, 0.6024, 0.6248], ["O", 0.678, 0.4809, 0.5711], ["O", 0.5708, 0.7439, 0.7706], ["Nb", 0.1408, 0.141, 0.4679], ["O", 0.5153, 0.9848, 0.9025], ["O", 0.4783, 0.235, 0.643], ["O", 0.6277, 0.1394, 0.407], ["O", 0.5935, 0.8469, 0.8389], ["Nb", 0.6282, 0.3593, 0.7852], ["Nb", 0.8826, 0.854, 0.9268], ["Nb", 0.8738, 0.4949, 0.8325], ["O", 0.5341, 0.9377, 0.4486], ["O", 0.2934, 0.7573, 0.4399], ["Nb", 0.5061, 0.812, 0.9152], ["O", 0.0306, 0.1919, 0.7555], ["Nb", 0.5184, 0.6878, 0.5298], ["Si", 0.501, 0.146, 0.6075], ["O", 0.4312, 0.5525, 0.5345], ["O", 0.578, 0.7102, 0.5796], ["O", 0.5802, 0.199, 0.777], ["O", 0.863, 0.3284, 0.4047], ["O", 0.346, 0.773, 0.9011]]}, "structure_after_r2scan": {"lattice_angstrom": [[10.9, 0.0, 0.0], [0.0, 10.9, 0.0], [0.0, 0.0, 35.17]], "sites_fractional": [["Ga", 0.9682, 0.9719, 0.3918], ["Ga", 0.2539, 0.2455, 0.3818], ["Ga", 0.0029, 0.5086, 0.3774], ["Ga", 0.2775, 0.781, 0.3871], ["Ga", 0.526, 0.0015, 0.398], ["Ga", 0.7238, 0.2238, 0.3816], ["Ga", 0.5553, 0.5383, 0.3906], ["Ga", 0.7592, 0.762, 0.3866], ["P", 0.1295, 0.3746, 0.3467], ["P", 0.3879, 0.1245, 0.3501], ["P", 0.1228, 0.8787, 0.3516], ["P", 0.3861, 0.6271, 0.3538], ["P", 0.627, 0.3822, 0.3483], ["P", 0.8764, 0.1168, 0.349], ["P", 0.6254, 0.8807, 0.3498], ["P", 0.8756, 0.6325, 0.3451], ["Ga", 0.9954, 0.2438, 0.3093], ["Ga", 0.2514, 0.004, 0.3117], ["Ga", 0.0072, 0.7563, 0.3092], ["Ga", 0.2611, 0.5088, 0.3104], ["Ga", 0.5002, 0.2558, 0.3101], ["Ga", 0.7489, 0.9983, 0.3098], ["Ga", 0.5027, 0.7535, 0.3115], ["Ga", 0.751, 0.4991, 0.3087], ["P", 0.125, 0.125, 0.2712], ["P", 0.375, 0.375, 0.2712], ["P", 0.125, 0.625, 0.2712], ["P", 0.375, 0.875, 0.2712], ["P", 0.625, 0.125, 0.2712], ["P", 0.875, 0.375, 0.2712], ["P", 0.625, 0.625, 0.2712], ["P", 0.875, 0.875, 0.2712], ["Ga", 0.0, 0.0, 0.2324], ["Ga", 0.25, 0.25, 0.2324], ["Ga", 0.0, 0.5, 0.2324], ["Ga", 0.25, 0.75, 0.2324], ["Ga", 0.5, 0.0, 0.2324], ["Ga", 0.75, 0.25, 0.2324], ["Ga", 0.5, 0.5, 0.2324], ["Ga", 0.75, 0.75, 0.2324], ["P", 0.125, 0.375, 0.1937], ["P", 0.375, 0.125, 0.1937], ["P", 0.125, 0.875, 0.1937], ["P", 0.375, 0.625, 0.1937], ["P", 0.625, 0.375, 0.1937], ["P", 0.875, 0.125, 0.1937], ["P", 0.625, 0.875, 0.1937], ["P", 0.875, 0.625, 0.1937], ["Ga", 0.0, 0.25, 0.155], ["Ga", 0.25, 0.0, 0.155], ["Ga", 0.0, 0.75, 0.155], ["Ga", 0.25, 0.5, 0.155], ["Ga", 0.5, 0.25, 0.155], ["Ga", 0.75, 0.0, 0.155], ["Ga", 0.5, 0.75, 0.155], ["Ga", 0.75, 0.5, 0.155], ["P", 0.125, 0.125, 0.1162], ["P", 0.375, 0.375, 0.1162], ["P", 0.125, 0.625, 0.1162], ["P", 0.375, 0.875, 0.1162], ["P", 0.625, 0.125, 0.1162], ["P", 0.875, 0.375, 0.1162], ["P", 0.625, 0.625, 0.1162], ["P", 0.875, 0.875, 0.1162], ["Ga", 0.0029, 0.9981, 0.0794], ["Ga", 0.2469, 0.2488, 0.0738], ["Ga", 0.0019, 0.496, 0.0764], ["Ga", 0.2498, 0.7497, 0.0783], ["Ga", 0.4918, 0.0076, 0.0772], ["Ga", 0.7482, 0.2515, 0.0767], ["Ga", 0.5026, 0.495, 0.0766], ["Ga", 0.7524, 0.7463, 0.079], ["P", 0.1207, 0.3788, 0.0333], ["P", 0.3621, 0.1128, 0.0329], ["P", 0.1183, 0.868, 0.0398], ["P", 0.3745, 0.626, 0.0408], ["P", 0.6168, 0.3627, 0.0343], ["P", 0.8852, 0.1278, 0.0423], ["P", 0.6237, 0.8766, 0.0445], ["P", 0.8665, 0.6125, 0.0385], ["Ga", 0.0129, 0.2269, 0.9964], ["Ga", 0.2063, 0.9983, 0.9943], ["Ga", 0.9745, 0.7568, 0.0049], ["Ga", 0.2687, 0.4978, 0.9986], ["Ga", 0.4563, 0.2671, 0.9956], ["Ga", 0.7613, 0.9896, 0.0109], ["Ga", 0.5216, 0.7349, 0.0076], ["Ga", 0.7175, 0.5152, 0.999], ["O", 0.5545, 0.0303, 0.6166], ["O", 0.2291, 0.5696, 0.8157], ["O", 0.6581, 0.9823, 0.7728], ["O", 0.3645, 0.9227, 0.4014], ["O", 0.1982, 0.3677, 0.8514], ["Si", 0.8121, 0.1392, 0.9434], ["O", 0.8181, 0.8056, 0.7938], ["O", 0.5077, 0.6337, 0.8312], ["O", 0.0092, 0.5025, 0.429], ["O", 0.3822, 0.1971, 0.8684], ["Nb", 0.2386, 0.2381, 0.5681], ["O", 0.1935, 0.8002, 0.6886], ["O", 0.5139, 0.4055, 0.8215], ["O", 0.9088, 0.3967, 0.8733], ["O", 0.2185, 0.6161, 0.9616], ["O", 0.4151, 0.0315, 0.7354], ["O", 0.8689, 0.858, 0.411], ["O", 0.3311, 0.2874, 0.7045], ["O", 0.5532, 0.2409, 0.5749], ["Nb", 0.3559, 0.8952, 0.4597], ["O", 0.7165, 0.8281, 0.9206], ["O", 0.6209, 0.4594, 0.6579], ["Nb", 0.711, 0.986, 0.8253], ["Nb", 0.5165, 0.3628, 0.6855], ["O", 0.8464, 0.09, 0.8031], ["O", 0.2688, 0.2253, 0.7832], ["O", 0.9955, 0.4166, 0.8], ["O", 0.1062, 0.3181, 0.6887], ["Nb", 0.5712, 0.9008, 0.6532], ["Nb", 0.5245, 0.5212, 0.8729], ["O", 0.146, 0.1733, 0.5303], ["O", 0.7636, 0.8792, 0.6412], ["O", 0.3474, 0.1246, 0.5906], ["O", 0.6098, 0.6335, 0.4918], ["O", 0.1069, 0.8344, 0.8185], ["Si", 0.2253, 0.5125, 0.8602], ["O", 0.9964, 0.7262, 0.9525], ["O", 0.2003, 0.3429, 0.613], ["O", 0.0217, 0.8223, 0.8912], ["O", 0.5559, 0.6478, 0.9056], ["O", 0.2299, 0.9018, 0.7599], ["Nb", 0.943, 0.2262, 0.8005], ["O", 0.5381, 0.4636, 0.4373], ["O", 0.3453, 0.3304, 0.5431], ["O", 0.7275, 0.2021, 0.9093], ["O", 0.3576, 0.505, 0.8808], ["O", 0.4882, 0.1941, 0.947], ["Si", 0.6227, 0.4951, 0.4729], ["Nb", 0.1706, 0.7337, 0.9286], ["O", 0.8938, 0.0288, 0.9252], ["O", 0.8963, 0.2542, 0.956], ["O", 0.5756, 0.3956, 0.5056], ["O", 0.0884, 0.6467, 0.7357], ["O", 0.6352, 0.1085, 0.8494], ["Si", 0.2362, 0.8958, 0.8064], ["O", 0.1411, 0.6043, 0.8842], ["O", 0.7595, 0.7019, 0.7145], ["O", 0.0339, 0.0577, 0.4355], ["Nb", 0.2777, 0.9387, 0.7098], ["O", 0.9747, 0.6323, 0.8063], ["O", 0.4607, 0.4889, 0.6016], ["Si", 0.4951, 0.7682, 0.8141], ["Nb", 0.2414, 0.2028, 0.8349], ["O", 0.604, 0.2126, 0.7033], ["Nb", 0.2259, 0.409, 0.6622], ["O", 0.7708, 0.4688, 0.4737], ["O", 0.3694, 0.3916, 0.9762], ["O", 0.3806, 0.4769, 0.6733], ["O", 0.6231, 0.6362, 0.9828], ["Nb", 0.525, 0.1631, 0.8986], ["O", 0.5628, 0.4245, 0.7364], ["O", 0.7104, 0.4921, 0.8619], ["O", 0.841, 0.913, 0.8562], ["Nb", 0.8026, 0.731, 0.6607], ["O", 0.595, 0.7233, 0.6537], ["Nb", 0.7612, 0.3798, 0.9053], ["Nb", 0.6019, 0.5802, 0.6133], ["O", 0.1881, 0.0777, 0.7035], ["O", 0.0014, 0.2766, 0.4795], ["O", 0.787, 0.3324, 0.8056], ["O", 0.398, 0.8128, 0.5087], ["O", 0.973, 0.7256, 0.6723], ["O", 0.0618, 0.1822, 0.836], ["O", 0.6288, 0.962, 0.6978], ["Nb", 0.9067, 0.3892, 0.4523], ["O", 0.1192, 0.1223, 0.9751], ["O", 0.7107, 0.085, 0.9714], ["O", 0.8695, 0.6528, 0.865], ["O", 0.7661, 0.4687, 0.9474], ["O", 0.2021, 0.8771, 0.9548], ["O", 0.2517, 0.0258, 0.8274], ["Nb", 0.1913, 0.2431, 0.7317], ["O", 0.1769, 0.4167, 0.7507], ["O", 0.5768, 0.3624, 0.8972], ["O", 0.4715, 0.8327, 0.966], ["O", 0.2513, 0.0252, 0.4765], ["Nb", 0.5176, 0.4002, 0.5549], ["O", 0.6659, 0.6464, 0.4091], ["Nb", 0.7191, 0.7079, 0.7654], ["O", 0.862, 0.8751, 0.9846], ["Nb", 0.1096, 0.5404, 0.7789], ["O", 0.3559, 0.813, 0.8143], ["O", 0.2159, 0.2399, 0.4325], ["O", 0.7374, 0.5523, 0.7878], ["Nb", 0.5739, 0.0827, 0.7372], ["O", 0.4077, 0.9082, 0.6712], ["O", 0.1489, 0.5635, 0.6668], ["Nb", 0.9555, 0.7861, 0.8422], ["Si", 0.1019, 0.6835, 0.691], ["O", 0.7846, 0.6138, 0.6243], ["O", 0.6633, 0.4924, 0.5704], ["O", 0.5527, 0.7526, 0.7707], ["Nb", 0.1279, 0.1481, 0.467], ["O", 0.5108, 0.992, 0.9028], ["O", 0.4683, 0.2484, 0.6437], ["O", 0.6193, 0.135, 0.4086], ["O", 0.585, 0.8593, 0.8376], ["Nb", 0.6202, 0.3701, 0.7852], ["Nb", 0.8749, 0.8574, 0.9287], ["Nb", 0.8657, 0.5067, 0.833], ["O", 0.513, 0.948, 0.4511], ["O", 0.2659, 0.7608, 0.4397], ["Nb", 0.4994, 0.8184, 0.9164], ["O", 0.0232, 0.2065, 0.755], ["Nb", 0.5, 0.6942, 0.5285], ["Si", 0.4852, 0.1594, 0.6078], ["O", 0.4151, 0.5562, 0.5343], ["O", 0.556, 0.7202, 0.5794], ["O", 0.5751, 0.2091, 0.7768], ["O", 0.8397, 0.3079, 0.4137], ["O", 0.3418, 0.7788, 0.9019]]}, "definitions": "The barrier for holes is the channel's valence edge less the insulator's, and that for electrons is the insulator's conduction edge less the channel's. By our own rule, the glass's valence edge passes over one filled level for every 20 anions, which in oxides usually puts it 0.2 to 0.7 eV under the highest, and with nitrogen can put it further. Its conduction edge passes over up to as many empty levels that are spread over fewer than ten atoms.", "run_times": ["r²SCAN and HSE06 on the channel's crystal in our DFT code (8 atoms): 15 s on 16 vCPUs (AMD EPYC).", "melt, quench and vibrations of the glass with PET-MAD, 6 runs (102 atoms): 1,927 to 2,257 s each on 4 vCPUs (AMD EPYC).", "r²SCAN relaxation of the glass in our DFT code, 6 runs (102 atoms): 293 to 1,144 s each on 16 vCPUs (AMD EPYC, Intel Xeon).", "levels of the glass in our DFT code, once with HSE06 and twice with dielectric-dependent PBE0, 6 runs (102 atoms): 356 to 1,213 s each on 16 vCPUs (AMD EPYC, Intel Xeon).", "melt and quench of the insulator on the channel with PET-MAD, 10 runs (219 atoms): 562 to 2,182 s each on 16 vCPUs (AMD EPYC, Intel Xeon).", "r²SCAN relaxation of the stack in our DFT code, 10 runs (219 atoms): 243 to 984 s each on 16 vCPUs (AMD EPYC, Intel Xeon)."]}